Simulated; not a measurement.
{"title": "On fluorinated bixbyite Y₂O₃(111), with 3.1 F per nm², one Y atom takes 1 H in exchange for the surface's halide", "sort": "ligand exchange", "process": "A model of a step in thermal atomic layer etching. Materials and reagents are varied systematically, so this pair needn't be a known or workable etch.", "surface": "fluorinated bixbyite Y₂O₃(111), with 3.1 F per nm². The reacting atom is one of the top Y atoms, chosen for its bonds to F. It starts with 3 O and 3 F as neighbours, of which no F is terminal.", "notation": "Each energy is that of its equation's right side less the left, so it's negative where energy is released. What isn't in square brackets is a gas.", "series": [{"series": "On fluorides and fluorinated surfaces, a metal atom takes 1 H in exchange for the surface's halide", "what_changes": "the surface", "here": "fluorinated bixbyite Y₂O₃(111), with 3.1 F per nm²"}, {"series": "On fluorinated bixbyite Y₂O₃(111), with 3.1 F per nm², one Y atom takes 1 of an anionic ligand in exchange for the surface's halide", "what_changes": "the ligand", "here": "H"}, {"series": "On fluorinated bixbyite Y₂O₃(111), with 3.1 F per nm², one Y atom takes one H after another", "what_changes": "their number", "here": 1}], "method": {"slab": "The slab was cut from the bulk crystal, with 3 trilayers, of which the lowest is held. Some of the top layer's O were each exchanged for two F, at places that were sought with the learned potential PET-MAD and ranked in r²SCAN+rVV10. Its back has the same ending, which is held too. For this record DFT relaxed all but the 43 held atoms of the slab's 126 (Y₄₈O₆₆F₁₂), in a periodic cell of 14.97 by 14.97 Å at 120° (1.94 nm²) that is 27.5 Å high.", "dft": "Plane-wave PAW DFT in our DFT code, with a cutoff of 570 eV (around which the plane waves fade out), the Γ point alone, Gaussian smearing of 0.02 eV and a dipole correction. Each gas is one molecule in a box, at the same cutoff. Structures were converged on r²SCAN+rVV10's own forces, to 0.03 eV/Å unless a doubt says otherwise, by our optimiser, in which a learned potential only chooses the next point. Each energy is then a single point with a search for lower electronic states, magnetic ones included. The values in HSE06-D3(BJ), rev-vdW-DF2, RPBE and ωB97M-V are such single points on r²SCAN+rVV10's structures, and not those methods' own minima or saddles. RPBE has no dispersion term, so can put a state that dispersion binds, as it does a large adsorbed molecule, far too high.", "search": "Each changed surface was searched with the potential PET-MAD-S 1.6, learned from r²SCAN without spin, with D3(BJ) added, in 144 to 528 relaxations from random starts, short hot dynamics, ligands placed anew and hops of anions. Only forms in which every ligand is whole and bonded to the reacting atom, and no other metal atom has moved by over 1.6 Å, were counted. Those counts include a deeper search, from new starts and with more moves of anions, for the surface without its Y atom and 3 F. The vacancy was also searched without the limit on moves, which found nothing over 0.1 eV below the given form. More starts were then made from these states' forms and their relatives' (with other ligands, or more or fewer, on this slab or a like one), and most were first relaxed and ranked with a second learned potential. Such a start led DFT to the given form of [the surface without its Y atom and 3 F]. This record's counts and times leave out that ranking, and the starts that weren't kept. Molecules' shapes and spins were searched with the learned potential OrbMol-v2. DFT relaxed the lowest one or few of each, and its own lowest is given. A lower form may exist."}, "known_errors": ["This sort missed our check against the temperatures at which chlorosilanes and TiCl₄ begin to etch fluoride powders, which tests only an order. Over 17 cases, the energy of an atom's whole removal from one flat face in r²SCAN+rVV10 put 28 of 38 like pairs (74%) in the measured order, where the mark was 75% and chance gives 50%. Those cases rest on seven slabs, and no other ligand or sort of surface was tested.", "A search with twice the effort and another seed led DFT to a form of one of the changed surfaces over 0.1 eV lower in 11 of 46 repeated cases (by up to 1.33 eV). Those repeats were made without any deeper search. On halides, slabs with 1.5 to 2.1 times the atoms changed 12 cases' energies by 0.076 eV on average (2.1% of their mean size), and by at most 0.22. VASP, on the same structures and where it found the same total moments, changed 26 cases' energies by 0.035 eV on average (1.3% of their mean size), and by at most 0.18. A finer k-mesh changed 24 cases' energies by 0.007 eV on average (0.2% of their mean size), and by at most 0.08.", "With two or more ligands on the atom, one search alone can miss a far lower form. ", "Molecules and crystals passed our check of the changes between like cases, against measured or tabulated enthalpies, which include the vibrations that these energies lack. r²SCAN+rVV10's mean errors, with their shares of the enthalpies' mean size, were 0.17 eV (5%) for 19 sublimations of halides, 0.10 eV (9%) for 13 gaseous dimers and adducts, 0.31 eV (33%) for 9 gas reactions that each exchange two to four F for Cl (half of it from InF₃ alone) and 0.33 eV (35%) for 4 reactions that form gaseous acetylacetonates. In the first two groups its values mostly lie above the enthalpies. On r²SCAN+rVV10's structures the four shares were 4, 8, 50 and 52% in HSE06-D3(BJ); 11, 10, 39 and 46% in rev-vdW-DF2; 43, 42, 41 and 53% in RPBE; 4, 5, 35 and 24% in ωB97M-V.", "Energies are electronic ones, extrapolated to no smearing, with no zero-point, thermal or entropy terms and no spin–orbit coupling. They hold for this slab and coverage, and the slab's size wasn't varied for this case.", "These are differences between minima. No barrier was calculated, nor any decomposition of the ligands, and each gas is the one written molecule, though some would condense or form larger ones."], "values": [{"quantity": "energy to take up the last ligand from its acid", "definition": "[the starting surface] + H₂ → [the surface with 1 H on its Y atom and 1 F fewer] + HF", "eV": {"r²SCAN+rVV10": 2.48, "HSE06-D3(BJ)": 2.24, "rev-vdW-DF2": 2.38, "RPBE": 2.19, "ωB97M-V": 2.38}, "agreement": "The 4 methods with dispersion agree on the sign, and span 0.24 eV, or 10% of r²SCAN+rVV10's value. RPBE, without dispersion, has the same sign as r²SCAN+rVV10."}, {"quantity": "energy for the atom to leave with its ligands", "definition": "[the surface with 1 H on its Y atom and 1 F fewer] → [the surface without its Y atom and 3 F] + YHF₂", "eV": {"r²SCAN+rVV10": 8.49, "HSE06-D3(BJ)": 8.3, "rev-vdW-DF2": 7.65, "RPBE": 5.93, "ωB97M-V": 8.75}, "agreement": "The 4 methods with dispersion agree on the sign, and span 1.10 eV, or 13% of r²SCAN+rVV10's value. RPBE, without dispersion, has the same sign as r²SCAN+rVV10."}, {"quantity": "energy for the atom to leave as its plain halide", "definition": "[the starting surface] → [the surface without its Y atom and 3 F] + YF₃", "eV": {"r²SCAN+rVV10": 8.57, "HSE06-D3(BJ)": 8.31, "rev-vdW-DF2": 7.67, "RPBE": 5.84, "ωB97M-V": 8.84}, "agreement": "The 4 methods with dispersion agree on the sign, and span 1.17 eV, or 14% of r²SCAN+rVV10's value. RPBE, without dispersion, has the same sign as r²SCAN+rVV10."}, {"quantity": "energy of the whole removal from this site", "definition": "[the starting surface] + H₂ → [the surface without its Y atom and 3 F] + YHF₂ + HF", "eV": {"r²SCAN+rVV10": 10.97, "HSE06-D3(BJ)": 10.55, "rev-vdW-DF2": 10.03, "RPBE": 8.12, "ωB97M-V": 11.13}, "agreement": "The 4 methods with dispersion agree on the sign, and span 1.10 eV, or 10% of r²SCAN+rVV10's value. RPBE, without dispersion, has the same sign as r²SCAN+rVV10."}, {"quantity": "energy to take up the last ligand from another reagent", "definition": "[the starting surface] + SiH₄ → [the surface with 1 H on its Y atom and 1 F fewer] + SiH₃F", "eV": {"r²SCAN+rVV10": 1.32, "HSE06-D3(BJ)": 1.25, "rev-vdW-DF2": 1.28, "RPBE": 1.21, "ωB97M-V": 1.28}, "agreement": "The 4 methods with dispersion agree on the sign, and span 0.07 eV, or 5% of r²SCAN+rVV10's value. RPBE, without dispersion, has the same sign as r²SCAN+rVV10."}, {"quantity": "energy of the whole removal from this site by that reagent", "definition": "[the starting surface] + SiH₄ → [the surface without its Y atom and 3 F] + YHF₂ + SiH₃F", "eV": {"r²SCAN+rVV10": 9.81, "HSE06-D3(BJ)": 9.55, "rev-vdW-DF2": 8.93, "RPBE": 7.15, "ωB97M-V": 10.03}, "agreement": "The 4 methods with dispersion agree on the sign, and span 1.10 eV, or 11% of r²SCAN+rVV10's value. RPBE, without dispersion, has the same sign as r²SCAN+rVV10."}], "states": {"about": "All of these are r²SCAN+rVV10's, unless a key names another method. An atom's number is its place in the cell, and a bonded neighbour is any atom within about 1.3 times the sum of the covalent radii. A slab's gap and edges are those of the whole thin slab at its k-points, surface states and underside included, so they aren't the material's own. Where a molecule has no bound empty level, its LUMO is a state of its box. The dipole is the whole cell's, and is positive where its positive end is on top. Numbers differ from state to state. Positions are those of the reacting atom, its ligands and their bonded neighbours, or of the atoms around a vacancy, with the vacuum along +z.", "each": [{"state": "the starting surface", "formula": "Y₄₈O₆₆F₁₂", "bonded_neighbours_Å": {"Y102": "O86 2.19, O85 2.19, O84 2.19, F121 2.33, F123 2.33, F122 2.33"}, "bonds_that_tie_it_to_the_surface_Å": {"Y102": [2.19, 2.19, 2.19, 2.33, 2.33, 2.33]}, "bader_charges_e": {"Y102": 2.26}, "gap_eV": {"r²SCAN+rVV10": 4.25, "HSE06-D3(BJ)": 5.17}, "band_edges_from_the_vacuum_eV": {"r²SCAN+rVV10": {"highest_filled": -6.06, "lowest_empty": -1.8}, "HSE06-D3(BJ)": {"highest_filled": -6.75, "lowest_empty": -1.59}}, "dipole_e_Å": 0.07, "positions_Å": "O84 9.13 14.06 12.33; O85 7.61 10.98 12.33; O86 5.71 13.84 12.33; Y102 7.48 12.96 13.26; F121 7.43 14.99 14.40; F122 9.27 11.99 14.40; F123 5.75 11.90 14.40"}, {"state": "the surface with 1 H on its Y atom and 1 F fewer", "formula": "Y₄₈HO₆₆F₁₁", "other_starts_relaxed_by_dft_lie_higher_by_eV": [0.15], "bonded_neighbours_Å": {"Y102": "O86 2.18, O85 2.18, O84 2.19, F122 2.33, F121 2.34, H126 2.34"}, "bonds_that_tie_it_to_the_surface_Å": {"Y102": [2.18, 2.18, 2.19, 2.33, 2.34]}, "ligands'_bonds_to_metal_atoms_Å": ["H: H126–Y99 2.37, H126–Y102 2.34, H126–Y109 2.45"], "rise_from_its_starting_place_Å": -0.01, "bader_charges_e": {"Y102": 2.21, "H126": -0.74}, "gap_eV": {"r²SCAN+rVV10": 4.28, "HSE06-D3(BJ)": 5.19}, "band_edges_from_the_vacuum_eV": {"r²SCAN+rVV10": {"highest_filled": -6.08, "lowest_empty": -1.8}, "HSE06-D3(BJ)": {"highest_filled": -6.77, "lowest_empty": -1.58}}, "dipole_e_Å": 0.04, "positions_Å": "O84 9.14 14.06 12.32; O85 7.61 10.98 12.33; O86 5.71 13.83 12.34; Y99 5.62 9.84 13.19; Y102 7.49 12.96 13.25; Y109 3.82 13.11 13.54; F121 7.43 14.99 14.39; F122 9.28 11.99 14.39; H126 5.76 11.88 14.39"}, {"state": "H₂", "formula": "H₂", "bonded_neighbours_Å": {"H1": "H2 0.74"}, "bader_charges_e": {"H1": 0.0, "H2": 0.0}}, {"state": "HF", "formula": "HF", "bonded_neighbours_Å": {"H1": "F2 0.92"}, "bader_charges_e": {"H1": 0.72, "F2": -0.72}}, {"state": "the surface without its Y atom and 3 F", "formula": "Y₄₇O₆₆F₉", "other_starts_relaxed_by_dft_lie_higher_by_eV": [0.17, 0.38, 0.61], "bonded_neighbours_Å": {"O85": "Y109 2.07, Y61 2.15, Y99 2.30", "O84": "Y110 2.07, Y59 2.15, Y100 2.30", "O86": "Y108 2.07, Y60 2.15, Y101 2.31", "F121": "Y109 2.23, Y100 2.24", "F122": "Y108 2.23, Y99 2.24", "F120": "Y110 2.23, Y101 2.24", "Y110": "O84 2.07, O117 2.23, O88 2.24, O92 2.28, F120 2.23", "Y108": "O86 2.07, O119 2.23, O89 2.23, O90 2.28, F122 2.23"}, "gap_eV": {"r²SCAN+rVV10": 3.64, "HSE06-D3(BJ)": 4.48}, "dipole_e_Å": 0.29, "positions_Å": "O84 9.35 14.15 12.23; O85 7.58 10.74 12.23; O86 5.52 13.98 12.23; Y108 4.05 13.18 13.46; Y110 9.39 15.81 13.46; F120 7.50 15.48 14.60; F121 9.66 11.68 14.60; F122 5.29 11.71 14.60"}, {"state": "YHF₂", "formula": "YHF₂", "bonded_neighbours_Å": {"Y1": "F4 1.98, F3 1.98, H2 1.99"}, "bader_charges_e": {"Y1": 2.21, "H2": -0.68, "F3": -0.76, "F4": -0.76}, "homo_lumo_gap_eV": {"r²SCAN+rVV10": 3.9, "HSE06-D3(BJ)": 4.36}, "positions_Å": "Y1 8.18 7.87 8.47; H2 6.68 7.56 7.18; F3 9.40 6.33 8.71; F4 8.98 9.67 8.40"}, {"state": "YF₃", "formula": "YF₃", "bonded_neighbours_Å": {"Y1": "F2 1.99, F4 1.99, F3 1.99"}, "bader_charges_e": {"Y1": 2.32, "F4": -0.77}}, {"state": "SiH₄", "formula": "SiH₄", "bonded_neighbours_Å": {"Si1": "H2 1.48, H4 1.48, H3 1.48, H5 1.48"}, "bader_charges_e": {"Si1": 2.77, "H5": -0.69}}, {"state": "SiH₃F", "formula": "SiH₃F", "bonded_neighbours_Å": {"Si1": "H3 1.48, H2 1.48, H4 1.48, F5 1.60"}, "bader_charges_e": {"Si1": 2.96, "H4": -0.7, "F5": -0.87}}]}, "run_times": ["r²SCAN+rVV10 relaxation in our DFT code, with the learned potential PET-MAD choosing the steps, 9 runs (122 to 126 atoms): 54 to 129 s each on 16 vCPUs (AMD EPYC, AMD EPYC 9755, Intel Xeon).", "r²SCAN+rVV10 single point in our DFT code, with a search for lower electronic states, 9 runs (122 to 126 atoms): 121 to 283 s each on 16 vCPUs (AMD EPYC, AMD EPYC 9755, Intel Xeon).", "search for low forms with the learned potential PET-MAD and D3(BJ), 5 runs (122 to 126 atoms): 990 to 2,881 s each on 16 vCPUs (AMD EPYC, Intel Xeon).", "search for low forms with the learned potential PET-MAD and D3(BJ) (126 atoms): 2,419 s on 32 vCPUs (AMD EPYC).", "rev-vdW-DF2 single point in our DFT code, with a search for lower electronic states, 3 runs (122 to 126 atoms): 57 to 161 s each on 16 vCPUs (AMD EPYC, AMD EPYC 9755, Intel Xeon).", "RPBE single point in our DFT code, with a search for lower electronic states, 3 runs (122 to 126 atoms): 89 to 110 s each on 16 vCPUs (AMD EPYC 9755, Intel Xeon).", "HSE06-D3(BJ) single point in our DFT code, with a search for lower electronic states (126 atoms): 28 s on one H200.", "ωB97M-V single point in our DFT code, with a search for lower electronic states (126 atoms): 46 s on one H200.", "HSE06-D3(BJ) single point in our DFT code, with a search for lower electronic states (126 atoms): 758 s on 16 vCPUs (Intel Xeon 6975P-C).", "a run of our DFT code that needed more memory (126 atoms): 1,178 s on 16 vCPUs (Intel Xeon 6975P-C).", "ωB97M-V single point in our DFT code, with a search for lower electronic states, 2 runs (122 to 126 atoms): 57 to 58 s each on one H100.", "search for a molecule's low forms with the learned potential OrbMol-v2, 6 runs (2 to 5 atoms): 13 to 16 s each on 8 vCPUs (AMD EPYC, Intel Xeon).", "r²SCAN+rVV10 relaxation of a molecule in our DFT code, with the learned potential OrbMol-v2 choosing the steps, 6 runs (2 to 5 atoms): 10 to 49 s each on 16 vCPUs (AMD EPYC, Intel Xeon).", "r²SCAN+rVV10 single point of a molecule in our DFT code, with a search for lower electronic states, 6 runs (2 to 5 atoms): 32 to 167 s each on 8 vCPUs (AMD EPYC, Intel Xeon).", "rev-vdW-DF2 single point of a molecule in our DFT code, with a search for lower electronic states, 6 runs (2 to 5 atoms): 16 to 82 s each on 8 vCPUs (AMD EPYC, Intel Xeon).", "RPBE single point of a molecule in our DFT code, with a search for lower electronic states, 6 runs (2 to 5 atoms): 8 to 28 s each on 8 vCPUs (AMD EPYC).", "HSE06-D3(BJ) single point of a molecule in our DFT code, with a search for lower electronic states, 6 runs (2 to 5 atoms): 19 to 93 s each on 8 vCPUs (AMD EPYC, Intel Xeon).", "ωB97M-V single point of a molecule in our DFT code, with a search for lower electronic states, 5 runs (2 to 5 atoms): 66 to 215 s each on 8 vCPUs (AMD EPYC).", "HSE06-D3(BJ) single point in our DFT code, with a search for lower electronic states (122 atoms): 22 s on one H100.", "a run of our DFT code that needed more memory (4 atoms): 192 s on 8 vCPUs (Intel Xeon).", "ωB97M-V single point of a molecule in our DFT code, with a search for lower electronic states (4 atoms): 16 s on one H100."]}